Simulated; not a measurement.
{"material": "HfO2 with Si on 6.25% of the cation sites, with the dopants in quasi-random arrangement 3, stress-free", "series": ["HfO2 with 2 Si on cation sites, in a cell of 32 formula units, stress-free: the dopants' arrangement changes", "HfO2 with 2 X on cation sites, in a cell of 32 formula units, with the dopants in quasi-random arrangement 3, stress-free: the element X changes", "HfO2 with n Si on cation sites, in a cell of 32 formula units, with the dopants in quasi-random arrangement 3, stress-free: the number n changes"], "method": "Plane-wave PAW DFT in our DFT code, with static nuclei, in a neutral periodic cell of 32 formula units, Hf30Si2O64. Structures were searched with the learned potential PET-MAD, which also proposed the steps, and relaxed on r²SCAN+rVV10's forces at the k-point (¼, ¼, ¼). Values in r²SCAN, PBEsol and LDA are each relaxed again in that functional, on its own lattice, and HSE06's are single points on the r²SCAN+rVV10 structures. Energies, gaps and charges are taken on four k-points that include Γ, after a search for lower electronic states, which also tries spin in the main method, and in the others if the gap is narrow. A gap is between the last filled and the first empty level there, a defect's included. The smooth cutoff is centred at 570 eV, or 510 eV in HSE06. The cell's edges are free and its angles held, but for the monoclinic phase's own. The polar phase's long axis is a, its polar and spacer layers alternate along b, and its polar axis is c. Space groups are those of the pure oxides. Each phase was tested for a plateau by relaxing its atoms further, towards 0.001 eV/Å, and then its cell if they moved, and any fall of over 0.5 meV per formula unit was kept. The cations are in one fixed quasi-random arrangement. Coordinations are Hoppe's effective ones, with their weighted bond lengths. The search for the tetragonal phase leans against forms in which Hf and Zr lose their eighth bond, and of two searches for a sevenfold phase, one that keeps it whole is preferred to one that half collapses. Two cells' levels are lined up by the mean electrostatic potential at their O atoms. There is no vibrational, surface or interface energy.", "known_errors": ["The checks against measurements give mean differences, for r²SCAN+rVV10 unless another method is named. Our marks were set beforehand. A value's is in brackets, and changes between compositions or stresses have to be within 50% of their size, with 80% going the right way.", "The polar phase's lattice constants, against measured ones of HfO2 with Ce, Y or Zr and of ZrO2: 0.6% off on 16 values (mark 1%). This met our marks.", "The HSE06 gap, against a film of Hf0.5Zr0.5O2: 6% too high on 1 value (mark 10%). This met our marks.", "The tetragonal phase's energy over the monoclinic's at 0 K, against the heats of that change in hot HfO2 and ZrO2: 28% too high on 2 values (mark 30%); the change is 98% off. This missed our marks.", "Whether the dopants with which one lab found a high remanent polarisation (Y, La, Sr, Ba, Nd, Sm and Er) favour polar over monoclinic HfO2, at 6.25%, more than those with a low one (Al, Ga, In, Mg, Co and Ni): 42 of 42 pairs go the right way. This met our marks. The order within either group wasn't tested.", "Which way HfO2's phases move with more Y, Sr, Ba, Mg or Ce, against experiment: 5 of 6 go the right way. This met our marks. The wrong one is Mg's.", "Other dopants weren't checked, nor the effects of vacancies or strain.", "VASP's r²SCAN+rVV10 differs by 6% on 23 energies (of 36 meV per formula unit on average).", "In undoped crystals, on 33 energies (of 47 meV per formula unit on average), the differences from the RPA are 6% for r²SCAN+rVV10, 33% for r²SCAN, 13% for PBEsol, 35% for LDA and 50% for HSE06.", "A doped cell's stress-free phases are searched twice, the second time harder. So a lower form may remain.", "Another quasi-random arrangement of the dopants changed 84 energies between phases by 24% on average, and 28 meV per formula unit at most."], "doubts": ["Some of these results are doubtful; see the notes after them."], "energy_over_the_polar_phase_meV_per_formula_unit": {"monoclinic (P2₁/c)": {"r²SCAN+rVV10": -28.6, "r²SCAN": -46.7, "PBEsol": -47.0, "LDA": -36.7, "HSE06": -56.1, "methods_agree_on_the_sign": "yes"}, "antipolar orthorhombic (Pbca)": {"r²SCAN+rVV10": 14.2, "r²SCAN": 12.6, "PBEsol": 17.8, "LDA": 20.3, "HSE06": 12.7, "methods_agree_on_the_sign": "yes"}, "tetragonal (P4₂/nmc)": {"r²SCAN+rVV10": -12.8, "r²SCAN": -14.8, "PBEsol": -7.6, "LDA": -10.0, "HSE06": -18.3, "methods_agree_on_the_sign": "yes"}, "non-polar orthorhombic (Pbcn)": {"r²SCAN+rVV10": 32.5, "r²SCAN": -3.3, "PBEsol": 28.5, "LDA": 75.0, "HSE06": -22.6, "methods_agree_on_the_sign": "no"}}, "lowest_of_these": {"r²SCAN+rVV10": "monoclinic", "r²SCAN": "monoclinic", "PBEsol": "monoclinic", "LDA": "monoclinic", "HSE06": "monoclinic"}, "changes": {"from": "HfO2 with Si on 6.25% of the cation sites, stress-free", "the polar phase's own energy, in meV per formula unit": {"r²SCAN+rVV10": -0.5, "r²SCAN": 3.2, "PBEsol": 2.2, "LDA": -0.3, "HSE06": 4.1, "methods_agree_on_the_sign": "too close to tell"}, "the monoclinic (P2₁/c) phase's energy over the polar phase's, in meV per formula unit": {"r²SCAN+rVV10": 12.8, "r²SCAN": 11.2, "PBEsol": 6.2, "LDA": 6.4, "HSE06": 11.6, "methods_agree_on_the_sign": "yes"}, "the antipolar orthorhombic (Pbca) phase's energy over the polar phase's, in meV per formula unit": {"r²SCAN+rVV10": 2.5, "r²SCAN": -7.3, "PBEsol": 3.4, "LDA": 11.5, "HSE06": -10.9, "methods_agree_on_the_sign": "no"}, "the tetragonal (P4₂/nmc) phase's energy over the polar phase's, in meV per formula unit": {"r²SCAN+rVV10": 0.5, "r²SCAN": -3.1, "PBEsol": -2.2, "LDA": 0.3, "HSE06": -4.1, "methods_agree_on_the_sign": "too close to tell", "note": "In the other case the tetragonal cell has lost many of its eighth bonds."}, "the non-polar orthorhombic (Pbcn) phase's energy over the polar phase's, in meV per formula unit": {"r²SCAN+rVV10": 8.5, "r²SCAN": 3.8, "PBEsol": 4.8, "HSE06": 2.0, "methods_agree_on_the_sign": "too close to tell among these, but there is no value in LDA", "note": "The other case's record lists a doubt on this."}, "the polar phase's gap, in eV": {"r²SCAN+rVV10": -0.11, "r²SCAN": -0.13, "PBEsol": -0.14, "LDA": -0.12, "HSE06": -0.12, "methods_agree_on_the_sign": "yes"}, "the polar phase's last filled and first empty levels, in eV": {"HSE06": [0.03, -0.08]}}, "phases": {"polar orthorhombic (Pca2₁)": {"search": "PET-MAD relaxed 83 starts, of which 83 kept this phase, and r²SCAN+rVV10 refined 5.", "r²SCAN+rVV10": {"a_b_c_A": [5.221, 4.98, 5.041], "volume_per_cation_site_A3": 32.76, "by_element": {"Si": {"coordination": 4.6, "bond_A": 1.754, "bader_charge_e": 3.28}, "Hf": {"coordination": 6.7, "bond_A": 2.126, "bader_charge_e": 2.73}, "O": {"coordination": 3.1, "bond_A": 2.079, "bader_charge_e": -1.38}}, "mean_anion_shifts_from_fluorite_A": {"tetragonal_along_a": 0.352, "polar_along_c": 0.253, "antipolar_along_c": 0.323}, "rms_shift_from_the_pure_phase_A": 0.18}, "r²SCAN": {"a_b_c_A": [5.239, 4.992, 5.058]}, "PBEsol": {"a_b_c_A": [5.219, 4.981, 5.039]}, "LDA": {"a_b_c_A": [5.171, 4.941, 4.993]}, "gap_eV": {"r²SCAN+rVV10": 4.8, "r²SCAN": 4.81, "PBEsol": 4.19, "LDA": 4.17, "HSE06": 5.97}}, "monoclinic (P2₁/c)": {"search": "PET-MAD relaxed 99 starts, of which 99 kept this phase, and r²SCAN+rVV10 refined 6.", "r²SCAN+rVV10": {"a_b_c_A": [5.291, 5.066, 5.124], "angles_deg": [90.0, 90.0, 98.4], "volume_per_cation_site_A3": 33.96, "by_element": {"Si": {"coordination": 4.8, "bond_A": 1.775, "bader_charge_e": 3.28}, "Hf": {"coordination": 6.6, "bond_A": 2.117, "bader_charge_e": 2.72}, "O": {"coordination": 3.2, "bond_A": 2.081, "bader_charge_e": -1.38}}}, "r²SCAN": {"a_b_c_A": [5.32, 5.087, 5.126], "angles_deg": [90.0, 90.0, 98.5]}, "PBEsol": {"a_b_c_A": [5.284, 5.066, 5.125], "angles_deg": [90.0, 90.0, 98.6]}, "LDA": {"a_b_c_A": [5.225, 5.019, 5.089], "angles_deg": [90.0, 90.0, 98.6]}, "gap_eV": {"r²SCAN+rVV10": 4.39, "r²SCAN": 4.44, "PBEsol": 3.77, "LDA": 3.71, "HSE06": 5.54}, "last_filled_and_first_empty_levels'_shifts_from_the_polar_phase_eV": {"HSE06": [0.13, -0.3]}}, "antipolar orthorhombic (Pbca)": {"search": "PET-MAD relaxed 83 starts, of which 83 kept this phase, and r²SCAN+rVV10 refined 7.", "r²SCAN+rVV10": {"a_b_c_A": [5.222, 4.989, 5.049], "volume_per_cation_site_A3": 32.89, "by_element": {"Si": {"coordination": 4.0, "bond_A": 1.673, "bader_charge_e": 3.29}, "Hf": {"coordination": 6.7, "bond_A": 2.128, "bader_charge_e": 2.73}, "O": {"coordination": 3.1, "bond_A": 2.069, "bader_charge_e": -1.38}}}, "r²SCAN": {"a_b_c_A": [5.235, 5.006, 5.065]}, "PBEsol": {"a_b_c_A": [5.22, 4.989, 5.048]}, "LDA": {"a_b_c_A": [5.174, 4.944, 5.002]}, "gap_eV": {"r²SCAN+rVV10": 4.5, "r²SCAN": 4.51, "PBEsol": 3.92, "LDA": 3.87, "HSE06": 5.67}, "last_filled_and_first_empty_levels'_shifts_from_the_polar_phase_eV": {"HSE06": [0.17, -0.13]}}, "tetragonal (P4₂/nmc)": {"search": "PET-MAD relaxed 67 starts, of which 67 kept this phase, and r²SCAN+rVV10 refined 4.", "r²SCAN+rVV10": {"a_b_c_A": [5.188, 5.025, 5.043], "volume_per_cation_site_A3": 32.87, "by_element": {"Si": {"coordination": 4.0, "bond_A": 1.672, "bader_charge_e": 3.31}, "Hf": {"coordination": 6.4, "bond_A": 2.123, "bader_charge_e": 2.74}, "O": {"coordination": 3.0, "bond_A": 2.065, "bader_charge_e": -1.39}}, "rms_shift_from_the_pure_phase_A": 0.28, "share_of_Hf_and_Zr_with_eight_bonds_of_those_that_vacancies_allow": 0.63}, "r²SCAN": {"a_b_c_A": [5.212, 5.037, 5.054]}, "PBEsol": {"a_b_c_A": [5.181, 5.024, 5.044]}, "LDA": {"a_b_c_A": [5.12, 4.984, 5.001]}, "gap_eV": {"r²SCAN+rVV10": 5.06, "r²SCAN": 5.07, "PBEsol": 4.47, "LDA": 4.45, "HSE06": 6.25}, "last_filled_and_first_empty_levels'_shifts_from_the_polar_phase_eV": {"HSE06": [-0.1, 0.18]}}, "non-polar orthorhombic (Pbcn)": {"search": "PET-MAD relaxed 51 starts, of which 51 kept this phase, and r²SCAN+rVV10 refined 2.", "r²SCAN+rVV10": {"a_b_c_A": [5.637, 4.871, 5.144], "volume_per_cation_site_A3": 35.31, "by_element": {"Si": {"coordination": 5.9, "bond_A": 1.834, "bader_charge_e": 3.31}, "Hf": {"coordination": 5.8, "bond_A": 2.077, "bader_charge_e": 2.74}, "O": {"coordination": 2.8, "bond_A": 2.05, "bader_charge_e": -1.39}}}, "r²SCAN": {"a_b_c_A": [5.675, 4.869, 5.165]}, "PBEsol": {"a_b_c_A": [5.643, 4.874, 5.143]}, "LDA": {"a_b_c_A": [5.528, 4.869, 5.076]}, "gap_eV": {"r²SCAN+rVV10": 4.92, "r²SCAN": 4.84, "PBEsol": 4.29, "LDA": 4.49, "HSE06": 6.08}, "last_filled_and_first_empty_levels'_shifts_from_the_polar_phase_eV": {"HSE06": [-0.22, -0.11]}}}, "r²SCAN+rVV10_structure_of_the_polar_phase": {"cell_A": [[10.441, 0.0, 0.0], [0.0, 9.959, 0.0], [0.0, 0.0, 10.082]], "fractional_positions": {"Si": "0.0282 0.9761 0.0363; 0.2774 0.2740 0.5370", "Hf": "0.0201 0.0136 0.4861; 0.9828 0.2300 0.2322; 0.9803 0.2434 0.7482; 0.0173 0.5105 0.0001; 0.0122 0.4971 0.5080; 0.9825 0.7276 0.2570; 0.9866 0.7561 0.7508; 0.2374 0.0103 0.2468; 0.2324 0.0252 0.7359; 0.2631 0.2380 0.9887; 0.2338 0.4985 0.2524; 0.2304 0.5199 0.7551; 0.2620 0.7473 0.0046; 0.2665 0.7399 0.5004; 0.5156 0.0094 0.9945; 0.5140 0.0099 0.4950; 0.4773 0.2328 0.2504; 0.4884 0.2434 0.7467; 0.5139 0.5090 0.9981; 0.5145 0.5066 0.5013; 0.4830 0.7365 0.2507; 0.4813 0.7458 0.7499; 0.7318 0.0033 0.2446; 0.7340 0.0132 0.7448; 0.7649 0.2385 0.9931; 0.7690 0.2391 0.4905; 0.7303 0.5014 0.2477; 0.7364 0.5153 0.7504; 0.7656 0.7471 0.0042; 0.7668 0.7410 0.4985", "O": "0.1219 0.1224 0.0959; 0.1079 0.1299 0.3463; 0.1527 0.1644 0.5897; 0.1331 0.1691 0.8460; 0.0667 0.4031 0.1778; 0.1892 0.3897 0.4522; 0.0643 0.4195 0.6914; 0.1871 0.4199 0.9365; 0.1327 0.6405 0.1310; 0.1148 0.6260 0.3811; 0.1310 0.6555 0.6301; 0.1152 0.6556 0.8795; 0.0631 0.8982 0.1787; 0.1839 0.9040 0.4242; 0.0663 0.9281 0.6768; 0.1671 0.9243 0.9459; 0.3800 0.1044 0.1144; 0.3790 0.0835 0.3610; 0.3785 0.1265 0.6102; 0.3707 0.1018 0.8647; 0.3089 0.3277 0.1826; 0.4169 0.3246 0.4485; 0.3133 0.3473 0.6828; 0.4318 0.3394 0.9269; 0.3793 0.5997 0.1263; 0.3658 0.5961 0.3769; 0.3815 0.6066 0.6275; 0.3652 0.6102 0.8775; 0.3145 0.8340 0.1853; 0.4376 0.8301 0.4357; 0.3139 0.8463 0.6799; 0.4266 0.8415 0.9316; 0.6325 0.1407 0.1211; 0.6187 0.1446 0.3709; 0.6346 0.1491 0.6206; 0.6138 0.1472 0.8721; 0.5598 0.4070 0.1816; 0.6737 0.4047 0.4265; 0.5662 0.4158 0.6831; 0.6842 0.4118 0.9282; 0.6324 0.6412 0.1234; 0.6166 0.6409 0.3738; 0.6320 0.6472 0.6231; 0.6149 0.6485 0.8747; 0.5646 0.9046 0.1756; 0.6830 0.9106 0.4292; 0.5600 0.9181 0.6824; 0.6835 0.9121 0.9272; 0.8944 0.0801 0.1022; 0.8652 0.1012 0.3617; 0.8880 0.1095 0.6121; 0.8555 0.1231 0.8559; 0.8116 0.3270 0.1776; 0.9344 0.3362 0.4192; 0.8189 0.3521 0.6649; 0.9320 0.3451 0.9276; 0.8817 0.5972 0.1273; 0.8625 0.5983 0.3782; 0.8861 0.6127 0.6275; 0.8682 0.6211 0.8768; 0.8138 0.8286 0.1897; 0.9362 0.8368 0.4316; 0.8165 0.8432 0.6815; 0.9380 0.8642 0.9469"}}, "notes_on_the_results": {"doubts": ["The cell that is listed as tetragonal is so only on average. It has distorted with the cell's own period, and only 63% of the Hf and Zr that could have eight bonds keep them. An undistorted tetragonal phase would lie higher."]}, "run_times": ["one phase's search with PET-MAD, and its r²SCAN+rVV10 relaxations in our DFT code, 5 runs (96 atoms): 213 to 654 s each on 4 vCPUs (AMD EPYC).", "one phase's search with PET-MAD, and its r²SCAN+rVV10 relaxations in our DFT code, 5 runs (96 atoms): 265 to 1,086 s each on 8 vCPUs (AMD EPYC, Intel Xeon).", "tighter r²SCAN+rVV10 relaxations of the phases in our DFT code, 5 runs (96 atoms): 71 to 141 s each on 8 vCPUs (AMD EPYC, Intel Xeon).", "r²SCAN+rVV10 single points in our DFT code, with a search for lower electronic states and Bader charges (96 atoms): 2,731 s on 8 vCPUs (Intel Xeon).", "the phases, bands and saddle relaxed again in r²SCAN, in our DFT code, with steps from PET-MAD (96 atoms): 4,899 s on 8 vCPUs (Intel Xeon).", "tighter r²SCAN relaxations of the phases in our DFT code (96 atoms): 454 s on 8 vCPUs (Intel Xeon).", "r²SCAN single points in our DFT code, with a search for lower electronic states (96 atoms): 2,233 s on 8 vCPUs (Intel Xeon).", "the phases, bands and saddle relaxed again in PBEsol, in our DFT code, with steps from PET-MAD (96 atoms): 2,248 s on 8 vCPUs (Intel Xeon).", "tighter PBEsol relaxations of the phases in our DFT code (96 atoms): 217 s on 8 vCPUs (Intel Xeon).", "PBEsol single points in our DFT code, with a search for lower electronic states (96 atoms): 407 s on 8 vCPUs (Intel Xeon).", "the phases, bands and saddle relaxed again in LDA, in our DFT code, with steps from PET-MAD (96 atoms): 2,162 s on 8 vCPUs (Intel Xeon).", "tighter LDA relaxations of the phases in our DFT code (96 atoms): 193 s on 8 vCPUs (Intel Xeon).", "LDA single points in our DFT code, with a search for lower electronic states (96 atoms): 229 s on 8 vCPUs (Intel Xeon).", "HSE06 single points in our DFT code, with a search for lower electronic states (96 atoms): 3,101 s on 16 vCPUs (Intel Xeon).", "r²SCAN+rVV10 single points in our DFT code, with a search for lower electronic states (96 atoms): 189 s on 8 vCPUs (AMD EPYC).", "HSE06 single points in our DFT code, with a search for lower electronic states (96 atoms): 79 s on one H100."]}